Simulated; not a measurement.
{"formula": "Hf6BP2", "space_group": "P-62m", "property": "electric field gradients and quadrupole couplings", "method": {"name": "r²SCAN", "program": "dft", "known_error": "In our tests on 74 crystals, 83 quadrupole couplings of various elements lay typically 10% from the measured ones, and within 25% four times in five, though small ones can be far off."}, "notes": ["The gradients are for atoms at rest. Vzz is the tensor's principal value of largest size. A coupling is the size of eQVzz/h, for the isotope's tabulated quadrupole moment Q (Stone, IAEA, INDC(NDS)-0833, 2021). A site's number counts its element's sites in the structure's order.", "Spin–orbit coupling is left out, which can move the gradients at and beside Hf. In our tests it moved some heavy elements' by next to nothing, and Bi's in Bi₂Se₃ by over half."], "caution": "Some of these results are doubtful; see the notes after them.", "values": {"sites": {"Hf1": {"Vzz_1e21_V_per_m2": -13.3, "asymmetry": 0.64, "isotope": "177Hf", "quadrupole_coupling_size_MHz": 1083, "highest_NQR_line_MHz": 222}, "Hf2": {"Vzz_1e21_V_per_m2": 8.18, "asymmetry": 0.34, "isotope": "177Hf", "quadrupole_coupling_size_MHz": 667, "highest_NQR_line_MHz": 141}, "B": {"Vzz_1e21_V_per_m2": -1.0, "asymmetry": 0.0, "Vzz_axis": "along c", "isotope": "11B", "quadrupole_coupling_size_MHz": 0.985, "highest_NQR_line_MHz": 0.492}, "P": {"Vzz_1e21_V_per_m2": -0.49, "asymmetry": 0.0}}}, "structure": {"cell": {"a": 7.067, "c": 3.562}, "sites": [["Hf", "3f", 0.4089, 0, 0], ["Hf", "3g", 0.7575, 0, 0.5], ["B", "1a", 0, 0, 0], ["P", "2d", "1/3", "2/3", 0.5]], "relaxed_in": "r²SCAN", "starting_structure": "a guess, made by putting other elements into a structure that a learned potential had relaxed, and scaling its cell"}, "ground_state": {"method": "r²SCAN", "program": "dft", "energy_above_hull_meV_per_atom": 34, "magnetic_order": "none"}, "notes_on_the_results": {"notes": ["By Löwdin's projections, B's p orbital along the axis of Vzz holds 0.96 electrons, and the two across it 0.88 each on average. These counts move charge from anions to cations, so they compare only between sites with like neighbours, and to about 0.03 electron. In our tests an imbalance of under 0.2 electron followed the gradient poorly.", "At Hf1, Hf2 and P, a coarser mesh of k-points may change the gradient by up to a quarter, or by 0.04 × 10²¹ V/m² where it is small."]}, "run_times": {"this_property": ["r²SCAN single point with electric field gradients (9 atoms, 3,312 k-points): 31 s on 16 vCPUs (AMD EPYC).", "r²SCAN single point with electric field gradients (9 atoms, 1,458 k-points): 82 s on 4 vCPUs (Intel Xeon).", "r²SCAN single point (9 atoms, 686 k-points): 60 s on 4 vCPUs (Intel Xeon).", "Together these used 18 vCPU-minutes."]}}